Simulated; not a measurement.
{"formula": "FeSi2", "space_group": "Cmce", "property": "the elastic constants, and the bulk, shear and Young's moduli, in HSE06+D3", "method": {"name": "small strains in HSE06, starting from the crystal as relaxed in HSE06+D3", "program": "dft", "run_in": "HSE06+D3", "as_run": ["The DFT code strained the relaxed crystal in HSE06+D3. Its stresses are corrected for a coarse k-mesh by runs of r²SCAN+rVV10."], "in_general": "The crystal is relaxed in HSE06, with D3 dispersion if its ground state is in HSE06+D3 or has layers, chains or molecules, and strained slightly along each independent direction, in its magnetic order. Each cell's atoms are relaxed on a coarse k-mesh, and r²SCAN's change of stress on a fine one corrects for that, except in magnetic, correlated or nearly gapless insulators. The moduli are Hill's means at 0 K. The DFT code relaxes the crystal and each strained cell's atoms, and gives the stresses. Our own scripts combine them and fit the constants."}, "notes": ["The DFT code strained the relaxed crystal in HSE06+D3. Its stresses are corrected for a coarse k-mesh by runs of r²SCAN+rVV10."], "structure": {"cell": {"a": 9.643, "b": 7.576, "c": 7.638}, "sites": [["Fe", "8d", 0.2151, 0, 0], ["Fe", "8f", 0, 0.192, 0.1842], ["Si", "16g", 0.1268, 0.0448, 0.7263], ["Si", "16g", 0.1286, 0.2264, 0.4485]], "relaxed_in": "HSE06+D3", "starting_structure": "a measured one from the Crystallography Open Database"}, "values": {"bulk_modulus_in_HSE06+D3_in_GPa": 223, "shear_modulus_in_HSE06+D3_in_GPa": 166, "Young's_modulus_in_HSE06+D3_in_GPa": 400}, "notes_on_the_results": {"notes": ["Elastic constants in GPa (atoms relaxed under strains of about 1%, x along a and y in the plane of a and b): C₁₁ = 413, C₁₂ = 115, C₁₃ = 83.7, C₂₂ = 475, C₂₃ = 134, C₃₃ = 461, C₄₄ = 181, C₅₅ = 155, C₆₆ = 160.", "A polycrystal, by Hill's mean: bulk modulus 223 GPa, shear modulus 166 GPa, Young's modulus 400 GPa, Poisson's ratio 0.20.", "Held at HSE06+D3's lattice and not its own, and with its atoms relaxed, r²SCAN+rVV10 gives a bulk modulus of 242 GPa and a shear modulus of 167 GPa."]}, "run_times": {"this_calculation": ["r²SCAN+rVV10 relaxation in a fixed cell for the elastic constants, 7 runs (24 atoms, 60 k-points): from 13 s (4 steps) to 27 s (5 steps) on 16 vCPUs, summing to 2.1 min.", "HSE06+D3 relaxation in a fixed cell for the elastic constants, 6 runs (24 atoms, 3×3×3 k-mesh): from 30 s to 39 s (both of those: 3 steps) on 16 vCPUs, summing to 3.3 min.", "r²SCAN+rVV10 single point for the elastic constants, 6 runs (24 atoms, 3×3×3 k-mesh): 10 to 11 s each on 4 vCPUs (AMD EPYC), summing to 63 s.", "r²SCAN+rVV10 single point for the elastic constants, 6 runs (24 atoms, 60 k-points): 5 to 12 s each on 16 vCPUs, summing to 43 s.", "Together these used 1.7 vCPU-hours."]}}